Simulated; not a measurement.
{"formula": "RbCa2Nb3O10", "space_group": "P4/mmm", "property": "Seebeck coefficient against doping and temperature", "of": {"carriers": "holes"}, "method": {"name": "Boltzmann equation at a constant relaxation time, on r²SCAN's bands with spin–orbit coupling", "program": "The DFT code and BoltzTraP2 26.3.1", "known_error": "In our only tests with gaps over 1 eV in r²SCAN, on three oxides and TiCoSb, whose gaps reach 2.2 eV, it fell short of all 14 measured coefficients, typically by a third. Our checks add no k-points between the lines that a note describes, so a value can occasionally be off by several times what they show, above all where many bands cross near an edge, as in a supercell."}, "notes": ["Each mass is that of one parabolic band with as many holes and the same conductivity or Seebeck coefficient.", "While one sign of carrier conducts, the coefficient depends on how the relaxation time changes with energy, and not on its length. The second set of values has scattering in proportion to the density of states, which in doped crystals missed measurements by more, nearly always falling short, and sometimes had the wrong sign.", "Doping only moves the Fermi level in the static crystal's bands, which is crude at 10²¹ per cm³. Phonon drag and polarons are left out, and whether the crystal can be so doped or so heated isn't calculated.", "The remaining notes are on the crystal's structure and ground state.", "A real form can lie above another if it is made at high pressure or temperature. DFT can also misrank two forms, as r²SCAN puts rutile above anatase, and hcp Co above bcc.", "The gap in r²SCAN is typically 20 to 30% too narrow, by our tests."], "caution": "Some of these results are doubtful; see the notes after them.", "structure": {"cell": {"a": 3.907, "c": 15.058}, "sites": [["Rb", "1a", 0, 0, 0], ["Ca", "2g", 0, 0, 0.3506], ["Nb", "1d", 0.5, 0.5, 0.5], ["Nb", "2h", 0.5, 0.5, 0.2179], ["O", "2e", 0, 0.5, 0.5], ["O", "2h", 0.5, 0.5, 0.1005], ["O", "2h", 0.5, 0.5, 0.3708], ["O", "4i", 0, 0.5, 0.2464]], "relaxed_in": "r²SCAN", "starting_structure": "a calculated one from the Materials Project"}, "values": {"net_doping_per_cm3": [1e+18, 1e+19, 1e+20, 1e+21], "seebeck_coefficient_microvolt_per_K": {"300 K": [746, 547, 349, 151], "600 K": [790, 592, 393, 191], "900 K": [812, 614, 415, 213]}, "seebeck_coefficient_with_scattering_by_density_of_states_microvolt_per_K": {"300 K": [753, 555, 359, 180], "600 K": [826, 628, 430, 229], "900 K": [838, 640, 441, 236]}, "seebeck_coefficient_by_axis_microvolt_per_K": {"a": {"300 K": [746, 547, 349, 151], "600 K": [790, 592, 393, 190], "900 K": [810, 612, 413, 210]}, "c": {"300 K": [756, 557, 355, 120], "600 K": [869, 670, 474, 309], "900 K": [1096, 898, 700, 510]}}, "conductivity_over_relaxation_time_1e18_per_ohm_m_s": {"300 K": [0.0078, 0.078, 0.79, 7.9], "600 K": [0.0079, 0.079, 0.79, 7.9], "900 K": [0.0079, 0.079, 0.79, 7.8]}, "conductivity_over_relaxation_time_by_axis_1e18_per_ohm_m_s": {"a": {"300 K": [0.012, 0.12, 1.2, 12], "600 K": [0.012, 0.12, 1.2, 12], "900 K": [0.012, 0.12, 1.2, 12]}, "c": {"300 K": [6.4e-05, 0.00064, 0.0065, 0.072], "600 K": [6.6e-05, 0.00066, 0.0066, 0.065], "900 K": [0.00017, 0.0017, 0.017, 0.21]}}, "fermi_level_below_the_valence_band_top_eV": {"300 K": [-0.16, -0.1, -0.04, 0.03], "600 K": [-0.37, -0.25, -0.13, 0.01], "900 K": [-0.58, -0.4, -0.22, -0.03]}, "conductivity_mass_in_electron_masses": {"300 K": [3.6, 3.6, 3.6, 3.6], "600 K": [3.6, 3.6, 3.6, 3.6], "900 K": [3.6, 3.6, 3.6, 3.6]}, "seebeck_mass_in_electron_masses": {"300 K": [7.0, 7.0, 7.0, 6.2], "600 K": [5.0, 5.0, 4.9, 4.4], "900 K": [3.9, 3.9, 3.9, 3.6]}, "highest_power_factor_over_relaxation_time_1e10_W_per_m_K2_s": {"300 K": 18, "600 K": 29, "900 K": 35}, "doping_at_that_power_factor_per_cm3": {"300 K": 8e+20, "600 K": 1e+21, "900 K": 1e+21}, "seebeck_coefficient_at_that_power_factor_microvolt_per_K": {"300 K": 171, "600 K": 191, "900 K": 213}, "gap_of_these_bands_eV": 2.08}, "ground_state": {"method": "r²SCAN", "program": "dft", "energy_above_hull_meV_per_atom": 46, "magnetic_order": "none"}, "notes_on_the_results": {"notes": ["The bands have a gap of 2.08 eV, against a gap of 2.09 eV without spin–orbit coupling.", "The sums count the calculated bands' states within 1.2 eV of the band edges, with BoltzTraP2's limit on the Fermi function's argument (fd._FD_XMAX) set to 60. For the second set, our script finds the mean squared velocity at each energy in bins of 0.005 meV, on up to eight randomly shifted k-meshes.", "BoltzTraP2 interpolated the bands from 504 k-points that symmetry leaves distinct, and misses further points near the edges by about 1 meV. The crystal's lattice planes lie up to 15.1 Å apart, so each k-point near a band edge was put on a line of 16 across the zone, at right angles to those planes. As a check, the sums were repeated with lines of half as many, and with a Fourier series that is smoother from one line to the next, each time with other random shifts. That changes the given tables of Seebeck coefficients and conductivities by 3% or less, with a coefficient's size taken as at least 86 μV/K and at most 500.", "The values without an axis are for grains of all orientations side by side. It can conduct under 5% as well along c as it does at best, so the coefficient there is of little use.", "The highest power factor is sought among the dopings of 10¹⁷ to 10²¹ per cm³ that give the coefficient the carriers' own sign, and leave the Fermi level within 0.5 eV of the gap. At 600 and 900 K it is still rising at one of those limits.", "The remaining notes are on the crystal's structure and ground state.", "The crystal lies 46 meV per atom above another structure of this formula, one from OQMD in space group Pc."]}, "run_times": {"this_property": ["r²SCAN+SOC single point with band energies, 3 runs (16 atoms, 36 k-points): from 13 s (bands at 30 k-points) to 37 s (bands at 123 k-points) on 16 vCPUs (AMD EPYC), summing to 69 s.", "r²SCAN+SOC single point with band energies, 2 runs (16 atoms, 36 k-points): 91 s (bands at 180 k-points) and 3.0 min (bands at 181 k-points) on 16 vCPUs (Intel Xeon).", "BoltzTraP2, band interpolation and Boltzmann transport, 3 runs (16 atoms, 11 bands): from 15 s (276 irreducible k-points) to 30 s (504 irreducible k-points) on 4 vCPUs (AMD EPYC), summing to 72 s.", "Together these used 96 vCPU-minutes."]}}